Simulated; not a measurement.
{"property": "core-level binding energies and their shifts (XPS)", "surface": "bare CoSi₂(111), ending in a Si–Co–Si trilayer", "species": "SiH2(NMe2)2 (bis(dimethylamino)silane), adsorbed whole. Its Si is bonded to 1 Co of the surface; 2 of its N are each bonded to 1 Si of the surface.", "structure_from": "r²SCAN+rVV10 in our DFT code relaxed it, after a search with a learned potential. It's the lowest structure found in which the adsorbate stays whole, and its reactions, which may lead lower, weren't searched for. In that functional it lies at -2.41 eV from the clean slab and the free adsorbate.", "series": ["Core levels after adsorption of the dimethylaminosilanes on bare CoSi₂(111), ending in a Si–Co–Si trilayer, changing the number of amino groups", "Core levels after adsorption of the disubstituted silanes, SiH2X2, on bare CoSi₂(111), ending in a Si–Co–Si trilayer, changing the group X", "Core levels after adsorption of SiH2(NMe2)2 on bare silicides and aluminides, changing the compound"], "slab": "The slab was cut from the bulk crystal, with 3 Si–Co–Si trilayers. The lowest is held at the bulk's places. Here its cell has 55 Si, 27 Co, 14 H, 4 C and 2 N in all, on 1.10 nm², which makes 0.91 of the added species per nm².", "definition": "A binding energy is the energy that takes one electron out of that atom's core shell, with the other electrons relaxed and the nuclei held, as in the main line of an X-ray photoelectron spectrum (XPS). It counts from the Fermi level. For a shift from a gas, the clean face's work function is added. A shift is this line less the other, so that a positive one is a higher binding energy. Its initial-state part is the change in the depth of the shell's Kohn–Sham level without a hole, and its final-state part is the rest, which is negative where the hole is better screened. Satellites, multiplets and vibrations are left out.", "method": "Plane-wave PAW DFT in VASP 6.6.1, in r²SCAN, RPBE and PBEsol, all on that one structure, with a cutoff of 450 eV, real-space projectors, Gaussian smearing of 0.15 eV, a shifted 3×3 mesh, and the Coulomb kernel cut off across the vacuum. The PAW files are Si_GW, Co, H, C and N_GW. Each energy is the difference of two self-consistent total energies, with and without the hole (ΔSCF). The hole is spherical and has no spin, and the rest of the core is frozen. The runs have no spin. The electron goes to the Fermi level. Our own classical correction, for a charge and its mirror image with the calculated dipole, takes out the repulsion of the hole's periodic images. Charges are Bader's, from critic2, and count the hole's own. They're only a rough guide to a shift, since a hole makes its atom's basin swell, and the border between two atoms of one element moves easily. So a species' gain of Bader electrons overstates what the hole draws from the slab, most of all where its atom is bonded to the surface. A bond here is a distance within about 0.4 Å of the sum of two covalent radii.", "scale": "The calculation gives only differences, so each functional is made to match one measured line of each element, which no shift depends on: Si 2p3/2 at 107.1 eV in SiH4 gas (our estimate from the 107.3 eV that Ozaki et al., 2016 give for Si 2p, which we take for the doublet's centre); N 1s at 405.52 eV in NH3 gas (as given by Jana and Herbert, 2023); C 1s at 290.84 eV in CH4 gas (as given by Wang and Chong, 2025); Co 2p3/2 at 778.06 eV from the Fermi level in CoTe₂ (as given by Shelke et al., 2025).", "known_errors": "Our lab check was on faces of metals, clean and with atoms or small molecules. r²SCAN missed 19 measured shifts of the substrate's own top atoms by 0.07 eV on average, or 20% of their mean size (RPBE by 0.06 eV and PBEsol by 0.06 eV), and by 0.1 at most, and had the right sign in 15 of the 15 of 0.2 eV or more. It missed 34 binding energies by 0.20 eV on average, or 0.05% (RPBE by 0.26 eV and PBEsol by 0.27 eV), and by 0.7 at most. In a change of those from one species or surface to another it missed by 0.29 eV, or 23% of the changes' mean size. That met our own marks. It had no case like this one, with such a species on this sort of substrate, so these values' errors may be larger. The scale of Co is set in a metallic crystal, and carries over to other materials less well. On such scales r²SCAN's binding energies of gases were off from measurements by -0.1 to +0.1 eV for Sn, -1.2 to -0.3 eV for Ti, -1.1 to -0.3 eV for Cr, +0.3 to +0.4 eV for Fe and +0.2 to +0.9 eV for Co (at most 0.3%), and no other element was tested. A distance between such a line and another element's has that error too, and shifts between like compounds should be surer. On the molecules by which we chose the PAW files, r²SCAN's shifts differed on average from those of all-electron PySCF, whose whole core relaxes, by 0.18 eV for Si (7%; 6 molecules; 0.11 eV in the final-state part alone), 0.04 eV for N (1%; 8 molecules; 0.02 eV in the final-state part alone), 0.05 eV for C (1%; 10 molecules; 0.03 eV in the final-state part alone) and 0.04 eV for Co (5%; 2 molecules; 0.17 eV in the final-state part alone). In tests on Al, Cu or Ru, a line moved by 0.02 eV on average and 0.07 at most with the holes twice as far apart, at the same coverage (6 holes, in PBEsol); by 0.01 eV on average and 0.02 at most with a finer k-mesh (6 holes, in PBEsol); by 0.04 eV on average and 0.14 at most with a cutoff of 600 eV and exact projectors (6 holes, in r²SCAN). At the top of a tall species the holes' distance moved one by 0.11 eV. No thicker slab of a metal was tested. No shift of a surface species from a free molecule was checked against measurements, and such a one also has the error of the face's vacuum level. The lines are for this coverage, and include the field of the species in the other cells. In three PBEsol tests outside metals, a quarter of the coverage moved a line by 0.14 to 0.37 eV, or 14 to 27% of the species' change to the vacuum level. A line also depends on its structure: bonds 0.02 Å shorter moved one molecule's Hf 4f by 0.22 eV.", "doubts_on_the_structure": ["It counts as whole, but has 2 Si–N bonds stretched by over 18%, and so has gone part of the way to a reaction."], "substrate": {"about": "Its own lines are of a hole in a supercell of 81 atoms of the bulk crystal, at the slab's calculated lattice. The scales' crystals have lattices of their own, so even a pure metal's line can differ a little from the one that sets its scale.", "binding_energy_eV": {"Co 2p3/2": {"r²SCAN": 778.54, "RPBE": 778.61, "PBEsol": 778.59}, "Si 2p3/2": {"r²SCAN": 99.39, "RPBE": 99.5, "PBEsol": 99.58}}, "clean_face's_work_function_eV": {"r²SCAN": 5.29, "RPBE": 5.06, "PBEsol": 5.2}, "work_function_with_the_species_in_r²SCAN_eV": 4.03}, "lines": [{"line": "Si 2p3/2", "atom": "Si1", "which_is": "Si in SiH2(NMe2)2, bonded to 2 H and 2 N, and to Co of the surface", "atoms_like_it_with_itself": 1, "bond_lengths_ang": {"H": [1.49, 1.49], "N": [2.05, 2.05], "surface Co": [2.36]}, "height_over_the_clean_face's_outermost_heavy_atom_ang": 1.8, "binding_energy_eV": {"r²SCAN": 99.9, "RPBE": 99.96, "PBEsol": 99.96}, "shifts": [{"from": "the substrate's own line", "eV": {"r²SCAN": 0.51, "RPBE": 0.46, "PBEsol": 0.39}, "initial-state_part_in_r²SCAN_eV": -0.18, "final-state_part_in_r²SCAN_eV": 0.69}, {"from": "free SiH2(NMe2)2's Si bonded to 2 H and 2 N", "eV": {"r²SCAN": -1.15, "RPBE": -1.24, "PBEsol": -1.12}, "initial-state_part_in_r²SCAN_eV": 1.62, "final-state_part_in_r²SCAN_eV": -2.77}], "in_r²SCAN": {"bader_charge_without_and_with_the_hole_e": [2.07, 1.28], "species'_gain_of_bader_electrons_with_the_hole": 0.88, "correction_for_the_hole's_images_already_included_eV": -0.02}}, {"line": "N 1s", "atom": "N2", "which_is": "N in SiH2(NMe2)2, bonded to 2 C and Si, and to Si of the surface", "atoms_like_it_with_itself": 2, "bond_lengths_ang": {"C": [1.47, 1.47], "Si": [2.05], "surface Si": [1.85]}, "height_over_the_clean_face's_outermost_heavy_atom_ang": 1.9, "binding_energy_eV": {"r²SCAN": 398.68, "RPBE": 398.73, "PBEsol": 398.88}, "shifts": [{"from": "free SiH2(NMe2)2's N bonded to 2 C and Si", "eV": {"r²SCAN": -0.02, "RPBE": -0.15, "PBEsol": -0.07}, "initial-state_part_in_r²SCAN_eV": 2.61, "final-state_part_in_r²SCAN_eV": -2.63}], "in_r²SCAN": {"bader_charge_without_and_with_the_hole_e": [-1.59, -1.38], "species'_gain_of_bader_electrons_with_the_hole": 0.5, "correction_for_the_hole's_images_already_included_eV": -0.03}}, {"line": "C 1s", "atom": "C3", "which_is": "C in SiH2(NMe2)2, bonded to 3 H and N", "atoms_like_it_with_itself": 4, "bond_lengths_ang": {"H": [1.09, 1.09, 1.09], "N": [1.47]}, "height_over_the_clean_face's_outermost_heavy_atom_ang": 2.5, "binding_energy_eV": {"r²SCAN": 285.25, "RPBE": 285.28, "PBEsol": 285.26}, "shifts": [{"from": "free SiH2(NMe2)2's C bonded to 3 H and N", "eV": {"r²SCAN": -0.71, "RPBE": -0.85, "PBEsol": -0.77}, "initial-state_part_in_r²SCAN_eV": 1.44, "final-state_part_in_r²SCAN_eV": -2.15}], "in_r²SCAN": {"bader_charge_without_and_with_the_hole_e": [0.29, -0.81], "species'_gain_of_bader_electrons_with_the_hole": 0.44, "correction_for_the_hole's_images_already_included_eV": -0.05}}, {"line": "Co 2p3/2", "atom": "Co4", "which_is": "surface Co bonded to 7 Si, and to Si of the species", "atoms_like_it_with_itself": 1, "bond_lengths_ang": {"Si": "2.28 to 2.43", "species Si": [2.36]}, "height_over_the_clean_face's_outermost_heavy_atom_ang": -0.4, "binding_energy_eV": {"r²SCAN": 778.65, "RPBE": 778.69, "PBEsol": 778.68}, "shifts": [{"from": "the substrate's own line", "eV": {"r²SCAN": 0.11, "RPBE": 0.09, "PBEsol": 0.09}, "initial-state_part_in_r²SCAN_eV": 0.15, "final-state_part_in_r²SCAN_eV": -0.04}], "in_r²SCAN": {"bader_charge_without_and_with_the_hole_e": [-1.13, -0.85], "correction_for_the_hole's_images_already_included_eV": 0.0}}, {"line": "Si 2p3/2", "atom": "Si5", "which_is": "surface Si bonded to 3 Co and 2 Si, and to N of the species", "atoms_like_it_with_itself": 2, "bond_lengths_ang": {"Co": [2.27, 2.29, 2.3], "Si": [2.56, 2.59], "species N": [1.86]}, "height_over_the_clean_face's_outermost_heavy_atom_ang": 0.0, "binding_energy_eV": {"r²SCAN": 99.46, "RPBE": 99.55, "PBEsol": 99.63}, "shifts": [{"from": "the substrate's own line", "eV": {"r²SCAN": 0.07, "RPBE": 0.06, "PBEsol": 0.05}, "initial-state_part_in_r²SCAN_eV": 0.03, "final-state_part_in_r²SCAN_eV": 0.04}], "in_r²SCAN": {"bader_charge_without_and_with_the_hole_e": [1.07, 0.18], "correction_for_the_hole's_images_already_included_eV": 0.0}}], "agreement_of_the_functionals": {"shifts_whose_sign_they_agree_on": 3, "shifts_whose_sign_they_disagree_on": 0, "other_shifts_within_0.1_eV_of_zero_in_one_or_more": 3, "their_mean_span": "0.09 eV, or 22% of the shifts' mean size"}, "clean_face's_top_atoms'_binding_energies_in_r²SCAN_eV": ["Si bonded to 3 Co and 3 Si, 0.0 Å deep: 98.54", "Co bonded to 7 Si, 0.7 Å deep: 778.24", "Si bonded to 4 Co and 3 Si, 1.4 Å deep: 99.23", "Si bonded to 4 Co, 2.9 Å deep: 99.33"], "structure": {"about": "In Å, with z along the outward normal. The atoms with lines are numbered, and the rest of the species and the slab's nearest atoms follow.", "cell_ang": [[11.259, 0.0, 0.0], [-5.629, 9.75, 0.0], [0.0, 0.0, 22.0]], "atoms": ["Si1 0.00 0.00 0.00", "N2 -2.05 -0.12 0.09", "C3 2.57 1.11 0.67", "Co4 0.00 0.76 -2.23", "Si5 1.99 -0.26 -1.75", "H -0.01 -1.47 0.26", "H 0.00 0.87 1.21", "C 2.56 -1.28 0.86", "N 2.04 -0.13 0.10", "H 2.11 -2.20 0.49", "H 3.65 -1.35 0.76", "H 2.30 -1.15 1.92", "H 3.66 1.16 0.57", "H 2.14 1.98 0.17", "H 2.30 1.15 1.73", "C -2.58 -1.25 0.86", "C -2.56 1.14 0.66", "H -3.67 -1.31 0.75", "H -2.14 -2.18 0.50", "H -2.33 -1.12 1.91", "H -2.12 1.99 0.15", "H -2.29 1.18 1.71", "H -3.65 1.19 0.56", "Si -1.99 -0.26 -1.76", "Co 3.78 0.85 -2.61", "Si 0.00 2.99 -1.75", "Co 1.90 -2.42 -2.53", "Si 0.00 -1.34 -3.20", "Si -1.82 1.88 -3.20", "Si 1.83 1.88 -3.20", "Si 0.00 0.80 -4.66", "Si 3.78 -1.35 -3.24", "Si -3.77 3.01 -1.91", "Si 3.77 3.01 -1.90", "Si 0.00 -3.50 -1.89", "Co -1.89 -2.42 -2.53", "Si 1.87 6.22 -1.83", "Si -1.87 6.22 -1.83", "Co 7.49 0.86 -2.62", "Co -1.86 4.05 -2.43", "Co 1.87 4.05 -2.43", "Si 5.63 -0.24 -1.92"]}, "run_times": ["the ground state of a slab in VASP, in PBEsol and then RPBE and then r²SCAN (102 atoms): 1,676 s on 16 vCPUs (AMD EPYC).", "a core hole of a slab in VASP, in PBEsol and then RPBE and then r²SCAN, 5 runs (102 atoms): 1,260 to 2,390 s each on 16 vCPUs (AMD EPYC, Intel Xeon)."]}